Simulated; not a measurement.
{"material": "amorphous SiO₂/largely crystalline HfO₂ with an oxide layer of 75% U and 25% Yb", "family": "dipole layers between amorphous silica and largely crystalline hafnia", "design": {"dopant": "U", "codopant": "Yb", "share": 25}, "added_cations_1e14_per_cm2": {"U": 5.44, "Yb": 1.81}, "method": "Learned potentials made this structure. NEP89 quenched the two films, and PET-MAD relaxed them, and then, with every mass set to 25 u, melted the middle of the stack at 5000 K, held it at 3200 K for 4.5 ps, cooled it to 1400 K in 9 ps and then to 100 K, and relaxed it. r²SCAN in VASP at 420 eV (PAW, Γ point, dipole correction) then relaxed it for up to 12 steps, towards 0.12 eV/Å. Atoms tagged 0 stayed where the potentials put them, and those tagged 2 moved as one body. A threshold shift is the vacuum step of a blank, which is the same stack with a layer of HfO₂, less this stack's. The learned potential is poor for open 4f shells, so it melted Lu in place of Yb, and only the DFT relaxation tells the two apart. There Yb is trivalent, with its 4f electrons held in the core, so their levels are left out of the gap. Our DFT code has no PAW file of Eu, Gd or Yb with 4f in the core, so VASP calculated these cells. The undoped ones are our DFT code's.", "check_against_measurements": "This method missed its check: for six elements, differences between mean shifts were 0.32 V off, where 0.25 was allowed and predicting no change gives 0.44. That supports a large change's direction, and not its size. The other quantities are unchecked. No measured shift was compared for U. No measured shift was compared for Yb.", "limits": "There is no silicon channel, gate metal or fixed charge, and the layer was put at the interface by hand. The potentials have no explicit long-range electrostatics. PET-MAD's energies favour large dipoles more than r²SCAN's do, so it probably exaggerates differences between layers. The slab's free faces can set its gap. The melt's height is fixed by an assumed volume for each oxide, which the added thickness mostly repeats.", "note": "This is one small glass. Its step scatters from glass to glass by 0.6 to 1.2 V, depending on the layer, so only the mean of many is a prediction. A state's shares are of its weight inside VASP's PAW spheres, and another division would give other shares.", "zero_of_the_shifts": "The blank only adds HfO₂ to HfO₂, which should shift nothing, yet its vacuum step lies 0.26 ± 0.05 V from that of the stack with no layer, for an unknown cause. So the zero of these shifts is unsure by about that much, and those from the blank were mostly more negative than the measured ones. This layer's mean shift is negative from the blank and positive from the stack with no layer, so the calculation doesn't show which way it moves a threshold.", "threshold_shift_of_all_cells_V": {"mean": -0.079, "standard_error": 0.065, "cells": 127, "mean_from_the_stack_with_no_layer": 0.186}, "r2SCAN": {"vacuum_step_hafnia_less_silica_eV": -2.346, "slab_gap_eV": 1.247, "highest_filled_state_shares": {"O": 0.89, "Si": 0.0, "Hf": 0.0, "U": 0.06, "Yb": 0.05}, "lowest_empty_state_shares": {"O": 0.05, "Si": 0.0, "Hf": 0.01, "U": 0.95, "Yb": 0.0}, "threshold_shift_V": 0.505, "largest_force_left_eV_per_angstrom": 0.238, "dopants": {"U": {"effective_coordination_number": 4.47, "oxygen_bond_angstrom": 2.024, "share_of_its_oxygens_on_Si": 0.31, "share_of_its_oxygens_on_Hf": 0.48}, "Yb": {"effective_coordination_number": 4.0, "oxygen_bond_angstrom": 2.122, "share_of_its_oxygens_on_Si": 0.56, "share_of_its_oxygens_on_Hf": 0.22}}, "Si_O_Si_bridges": 40, "oxygens_on_one_Si": 16, "O_O_bonds": 0}, "structure_from_the_learned_potentials": {"cell_angstrom": [10.5, 10.5, 30.0], "elements": "O Si O Si O O Si Si O Si O Si O O O O Si O O O O Si Si O O O Si O O O O O Si O O O O Si O O O O Si O O Si Si Si O O O Si O O Si O O O O O O Si Si O O O O O Si Si Si Si O Hf O O Hf O O O Hf Hf O O O Hf O Hf O Hf O O Hf O O O O Hf O O O O O Hf Hf O O Hf Hf O O Hf Hf O Hf O O Hf O O O O O O O O Hf O Hf O Hf O O O O O O Hf O O O Hf Hf Hf O O O O U O O O O O O U U U Yb O O Yb O O O U O O U O O O O", "tags": "00111000011111000101011110011001010101110110101111110011011000000000001111222222211212111121222212111111212122222222212111122221112212121111211111111111111111111111111111111", "positions_angstrom": [[10.264, 2.8, 5.365], [2.263, 7.018, 6.909], [1.561, 3.637, 15.282], [6.65, 10.03, 12.477], [4.021, 8.902, 9.686], [3.798, 2.827, 8.154], [10.419, 5.594, 7.404], [8.931, 3.667, 5.873], [3.517, 6.931, 5.906], [0.174, 4.226, 15.873], [5.551, 3.242, 9.955], [4.135, 2.549, 9.678], [9.918, 4.472, 12.004], [4.26, 0.969, 9.958], [2.628, 7.058, 8.489], [5.298, 7.05, 7.73], [6.586, 6.3, 8.322], [6.636, 1.157, 12.726], [7.691, 7.498, 8.387], [9.066, 6.811, 10.714], [1.378, 5.684, 6.726], [0.289, 1.015, 12.232], [4.664, 9.921, 14.887], [9.232, 2.629, 9.921], [0.459, 0.447, 10.73], [4.754, 1.205, 6.212], [3.985, 2.627, 6.55], [6.067, 9.803, 10.964], [1.453, 2.114, 12.449], [5.816, 10.239, 8.183], [1.142, 0.468, 5.995], [2.45, 10.226, 19.191], [9.658, 3.0, 8.435], [3.391, 9.093, 14.39], [2.437, 2.69, 6.001], [2.541, 4.439, 12.965], [10.167, 6.987, 8.181], [6.206, 4.414, 10.859], [0.572, 5.091, 17.248], [9.399, 1.894, 12.356], [7.506, 3.908, 5.087], [1.453, 8.493, 10.436], [5.087, 10.092, 9.704], [3.308, 9.922, 7.305], [5.357, 4.561, 12.224], [5.055, 7.336, 6.142], [0.458, 9.622, 9.839], [9.076, 7.554, 9.281], [6.418, 5.676, 9.842], [2.72, 6.005, 15.086], [9.447, 9.095, 9.599], [2.793, 4.446, 14.592], [1.452, 8.335, 6.401], [1.031, 9.946, 8.401], [2.874, 7.791, 9.972], [2.917, 3.252, 10.509], [5.306, 8.948, 5.919], [3.286, 7.016, 11.316], [7.522, 3.681, 11.506], [5.923, 6.235, 5.277], [10.247, 4.506, 8.587], [1.723, 9.815, 6.98], [6.281, 4.722, 5.848], [6.855, 5.044, 7.338], [4.933, 3.802, 5.92], [8.547, 2.899, 7.256], [9.44, 5.187, 6.183], [0.447, 2.175, 7.85], [0.943, 2.064, 6.28], [4.836, 10.209, 6.877], [2.666, 3.064, 12.086], [9.07, 3.215, 11.449], [4.064, 5.179, 21.141], [0.744, 3.871, 19.492], [0.653, 6.304, 24.85], [0.648, 8.746, 24.911], [9.402, 2.358, 24.488], [2.398, 6.353, 22.891], [4.148, 6.303, 24.848], [2.399, 1.106, 22.907], [2.398, 7.599, 24.48], [2.454, 6.555, 20.794], [2.722, 2.834, 19.972], [9.399, 9.078, 23.098], [4.21, 7.813, 20.709], [5.901, 2.358, 24.489], [4.15, 0.268, 21.242], [4.145, 4.068, 19.335], [8.715, 2.222, 18.923], [6.045, 1.079, 20.838], [5.896, 6.357, 22.89], [5.991, 8.077, 18.963], [0.652, 4.94, 23.373], [2.399, 3.824, 23.091], [7.65, 8.746, 24.913], [0.65, 3.502, 24.907], [7.646, 10.394, 21.256], [9.399, 7.602, 24.481], [7.748, 2.404, 21.109], [0.775, 2.396, 18.09], [0.662, 7.696, 21.031], [2.318, 5.254, 19.143], [4.251, 2.299, 17.647], [9.427, 6.492, 20.663], [4.15, 10.192, 23.389], [0.633, 10.324, 21.212], [9.402, 6.354, 22.894], [9.306, 1.078, 20.758], [7.651, 10.194, 23.391], [5.901, 3.828, 23.094], [7.651, 1.06, 24.866], [2.4, 2.355, 24.489], [0.65, 10.192, 23.39], [9.403, 3.824, 23.089], [7.653, 4.94, 23.37], [0.653, 1.058, 24.866], [4.148, 8.744, 24.909], [7.493, 3.817, 19.675], [4.151, 1.058, 24.864], [9.887, 7.474, 18.804], [5.649, 0.299, 18.966], [6.799, 3.016, 14.994], [7.858, 6.279, 17.273], [5.901, 9.082, 23.101], [7.653, 3.503, 24.904], [5.9, 1.11, 22.907], [5.899, 7.6, 24.48], [5.823, 6.188, 15.292], [9.774, 6.906, 16.614], [9.815, 10.423, 19.024], [4.149, 4.94, 23.372], [2.399, 9.078, 23.098], [9.366, 4.751, 19.482], [9.4, 1.104, 22.908], [7.52, 0.804, 16.593], [7.648, 6.305, 24.844], [9.196, 7.929, 15.039], [2.271, 1.076, 20.767], [0.774, 5.165, 21.215], [7.841, 7.66, 20.858], [4.149, 3.501, 24.905], [0.673, 8.932, 19.46], [2.423, 6.424, 17.265], [6.102, 6.815, 20.791], [0.644, 7.096, 12.903], [5.962, 5.422, 19.247], [4.017, 2.232, 12.55], [1.081, 7.72, 16.675], [5.623, 2.796, 13.569], [4.159, 7.488, 17.316], [4.219, 3.778, 14.872], [2.31, 7.715, 19.007], [4.9, 9.882, 16.578], [9.982, 5.459, 15.065], [6.666, 3.511, 17.708], [9.394, 6.441, 12.852], [5.975, 5.78, 17.042], [9.674, 1.382, 17.367], [9.156, 9.854, 14.344], [4.886, 1.082, 14.921], [5.568, 2.891, 20.098], [2.763, 7.402, 13.303], [0.317, 10.345, 13.303], [7.55, 5.191, 21.245], [4.096, 4.923, 17.427], [4.338, 9.022, 18.747], [8.094, 9.363, 12.626], [5.836, 9.456, 13.815], [5.811, 1.582, 16.994], [0.414, 2.344, 20.797], [10.267, 0.129, 16.114], [9.606, 3.051, 16.076], [7.708, 5.992, 13.123]]}, "structure_after_r2SCAN": {"cell_angstrom": [10.5, 10.5, 30.0], "elements": "O Si O Si O O Si Si O Si O Si O O O O Si O O O O Si Si O O O Si O O O O O Si O O O O Si O O O O Si O O Si Si Si O O O Si O O Si O O O O O O Si Si O O O O O Si Si Si Si O Hf O O Hf O O O Hf Hf O O O Hf O Hf O Hf O O Hf O O O O Hf O O O O O Hf Hf O O Hf Hf O O Hf Hf O Hf O O Hf O O O O O O O O Hf O Hf O Hf O O O O O O Hf O O O Hf Hf Hf O O O O U O O O O O O U U U Yb O O Yb O O O U O O U O O O O", "tags": "00111000011111000101011110011001010101110110101111110011011000000000001111222222211212111121222212111111212122222222212111122221112212121111211111111111111111111111111111111", "positions_angstrom": [[10.264, 2.8, 5.365], [2.263, 7.018, 6.909], [1.725, 3.521, 15.11], [6.653, 9.821, 12.377], [4.045, 8.868, 9.675], [3.798, 2.827, 8.154], [10.419, 5.594, 7.404], [8.931, 3.667, 5.873], [3.517, 6.931, 5.906], [0.303, 4.072, 15.643], [5.438, 3.232, 10.03], [4.069, 2.487, 9.664], [9.848, 4.435, 11.948], [4.266, 0.92, 9.965], [2.628, 7.058, 8.489], [5.298, 7.05, 7.73], [6.586, 6.3, 8.322], [6.723, 0.929, 12.766], [7.691, 7.498, 8.387], [9.029, 6.755, 10.653], [1.378, 5.684, 6.726], [0.21, 0.967, 12.218], [4.608, 9.788, 14.699], [9.177, 2.615, 9.899], [0.441, 0.468, 10.705], [4.754, 1.205, 6.212], [3.985, 2.627, 6.55], [6.144, 9.732, 10.852], [1.397, 2.027, 12.508], [5.816, 10.239, 8.183], [1.142, 0.468, 5.995], [2.742, 9.892, 18.764], [9.658, 3.0, 8.435], [3.248, 9.073, 14.287], [2.437, 2.69, 6.001], [2.55, 4.368, 12.808], [10.167, 6.987, 8.181], [6.169, 4.409, 10.847], [0.712, 4.933, 17.021], [9.339, 1.863, 12.344], [7.506, 3.908, 5.087], [1.516, 8.534, 10.469], [5.096, 10.059, 9.664], [3.308, 9.922, 7.305], [5.346, 4.54, 12.244], [5.055, 7.336, 6.142], [0.481, 9.622, 9.842], [9.078, 7.552, 9.251], [6.42, 5.651, 9.841], [2.776, 5.938, 14.932], [9.475, 9.066, 9.645], [2.894, 4.385, 14.398], [1.452, 8.335, 6.401], [1.031, 9.946, 8.401], [2.89, 7.777, 9.938], [2.778, 3.097, 10.446], [5.306, 8.948, 5.919], [3.309, 6.932, 11.235], [7.428, 3.555, 11.512], [5.923, 6.235, 5.277], [10.247, 4.506, 8.587], [1.723, 9.815, 6.98], [6.281, 4.722, 5.848], [6.855, 5.044, 7.338], [4.933, 3.802, 5.92], [8.547, 2.899, 7.256], [9.44, 5.187, 6.183], [0.447, 2.175, 7.85], [0.943, 2.064, 6.28], [4.836, 10.209, 6.877], [2.593, 2.936, 12.024], [9.01, 3.166, 11.423], [4.309, 4.812, 20.78], [0.976, 3.544, 19.186], [0.892, 5.886, 24.458], [0.887, 8.328, 24.52], [9.642, 1.94, 24.097], [2.638, 5.935, 22.5], [4.388, 5.885, 24.457], [2.639, 0.688, 22.516], [2.638, 7.181, 24.089], [2.676, 6.202, 20.476], [2.946, 2.48, 19.655], [9.639, 8.66, 22.706], [4.447, 7.443, 20.461], [6.141, 1.94, 24.097], [4.399, -0.147, 20.794], [4.366, 3.692, 18.995], [8.913, 1.85, 18.576], [6.311, 0.746, 20.477], [6.136, 5.939, 22.499], [6.205, 7.839, 18.725], [0.891, 4.522, 22.981], [2.639, 3.406, 22.7], [7.89, 8.328, 24.522], [0.89, 3.084, 24.516], [7.893, 10.03, 20.865], [9.639, 7.184, 24.09], [8.004, 2.027, 20.746], [1.012, 2.172, 17.701], [0.853, 7.279, 20.532], [2.534, 4.941, 18.827], [4.492, 2.008, 17.383], [9.584, 6.137, 20.346], [4.389, 9.774, 22.998], [0.886, 9.93, 20.816], [9.642, 5.936, 22.503], [9.562, 0.669, 20.381], [7.891, 9.776, 23.0], [6.141, 3.41, 22.702], [7.891, 0.642, 24.474], [2.64, 1.938, 24.098], [0.889, 9.774, 22.998], [9.643, 3.406, 22.698], [7.893, 4.522, 22.979], [0.893, 0.641, 24.474], [4.388, 8.326, 24.518], [7.726, 3.459, 19.346], [4.391, 0.64, 24.473], [9.803, 7.18, 18.528], [5.992, 0.021, 18.581], [6.773, 2.895, 14.91], [7.994, 5.849, 16.864], [6.141, 8.664, 22.71], [7.893, 3.085, 24.512], [6.14, 0.692, 22.516], [6.139, 7.182, 24.089], [5.917, 6.179, 15.004], [9.839, 6.68, 16.442], [10.131, 10.109, 18.619], [4.389, 4.522, 22.981], [2.638, 8.661, 22.707], [9.587, 4.391, 19.174], [9.64, 0.687, 22.517], [7.822, 0.46, 16.092], [7.888, 5.888, 24.452], [9.237, 7.822, 15.004], [2.478, 0.689, 20.383], [1.017, 4.772, 20.885], [7.994, 7.264, 20.613], [4.389, 3.083, 24.514], [0.839, 8.461, 18.884], [2.613, 6.197, 17.064], [6.274, 6.41, 20.445], [0.603, 7.064, 12.78], [6.167, 5.075, 18.854], [3.973, 2.122, 12.468], [1.15, 7.606, 16.861], [5.669, 2.688, 13.362], [4.386, 7.197, 17.074], [4.349, 3.762, 14.676], [2.654, 7.42, 18.783], [5.008, 9.672, 16.337], [10.11, 5.326, 14.861], [6.864, 3.153, 17.414], [9.336, 6.411, 12.735], [6.11, 5.35, 16.603], [9.93, 1.114, 17.015], [8.989, 9.761, 14.316], [4.918, 0.948, 14.762], [5.803, 2.561, 19.792], [2.661, 7.383, 13.138], [0.136, 10.255, 13.225], [7.755, 4.799, 20.883], [4.227, 4.636, 17.116], [4.552, 8.743, 18.538], [8.04, 9.042, 12.602], [5.691, 9.242, 13.595], [6.06, 1.265, 16.695], [0.647, 1.944, 20.394], [10.602, -0.141, 15.834], [9.759, 2.864, 15.816], [7.653, 5.869, 12.997]]}, "run_times": ["melt and quench of 2 cells with the learned potential PET-MAD, 64 runs (173 atoms): 2,969 to 5,810 s each on 4 vCPUs (AMD EPYC, Intel Xeon).", "r²SCAN relaxation in VASP, 127 runs (173 atoms): 1,730 to 6,597 s each on 16 vCPUs (AMD EPYC, Intel Xeon).", "HSE06 single point in VASP, 4 runs (173 atoms): 1,782 to 3,195 s each on 16 vCPUs (AMD EPYC, Intel Xeon).", "r²SCAN relaxation in VASP, with no result as it passed its time limit: 24,004 s on 16 vCPUs (Intel Xeon)."]}